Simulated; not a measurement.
{"formula": "SrPt3Ge", "space_group": "Cmcm", "property": "relaxed structure and formation energy", "method": {"name": "r²SCAN", "program": "our DFT code", "known_error": "On alloys and other crystals with few anions or none in our tests, it missed measured formation enthalpies by 0.05 eV per atom and volumes by 1.5% on average. Its competing phases and elements may have used any of our builds. Put on one zero, their energies agreed within 0.13 meV per atom in nine of ten, but about one magnetic run in fifty ended in another state."}, "notes": ["A learned potential took the relaxation's first steps, and DFT finished it. No distortion of lower symmetry was looked for, except any that an order of spins or orbitals brings, so the crystal may be unstable against one.", "The values with spin–orbit coupling rest on a further run, with no atom moved. All the others leave it out. In our tests on six compounds, our DFT code and VASP differed by 0.01 eV per atom on average in the coupling's effect on the formation energy.", "The hull is built from a list of measured and predicted phases of these elements, in the same method. Most of those were relaxed by a learned potential and then loosely by DFT, which in a few left the potential's cell as it was.", "In our tests the cohesive energies of 22 transition metals missed by 0.4 eV per atom on average, and a compound carries its elements' errors in proportion.", "The states at the Fermi level are averaged over about 0.1 eV.", "A label such as Pt1 counts that element's sites, in the structure's order.", "The formation energy is relative to fcc Sr (ferromagnetic in r²SCAN, unlike the real metal; the moments lower that metal by about 8 meV per Sr atom), fcc Pt and diamond Ge."], "caution": "Some of these results are doubtful; see the notes after them.", "values": {"formation_energy_eV_per_atom": -0.825, "energy_above_hull_meV_per_atom": 0, "cohesive_energy_eV_per_atom": 5.37, "band_gap_eV": 0.0, "states_at_fermi_level_per_eV_per_atom": 0.21, "unenhanced_sommerfeld_coefficient_mJ_per_K2_per_mol_of_atoms": 0.5, "density_g_per_cm3": 12.79, "volume_Å3_per_atom": 19.35, "magnetic_order": "none", "formation_energy_with_spin_orbit_eV_per_atom": -0.783, "band_gap_with_spin_orbit_eV": 0.0, "states_at_fermi_level_with_spin_orbit_per_eV_per_atom": 0.22, "dimensions_of_bonding": 3, "is_polar": false, "nearest_neighbours_Å": {"Pt–Ge": 2.37, "Sr–Pt": 3.05}, "neighbours": {"Sr": "12 Pt at 3.05 to 3.46 Å and 4 Ge (2 at 3.30 and 2 at 3.47 Å) [1 more Ge at 3.76 Å]", "Pt1": "1 Ge at 2.37 Å, 4 Pt at 2.81 Å and 4 Sr (2 at 3.05 and 2 at 3.10 Å)", "Pt2": "2 Ge at 2.48 Å (96° apart), 5 Pt (1 at 2.73, 2 at 2.81 and 2 at 2.93 Å) and 4 Sr (2 at 3.44 and 2 at 3.46 Å) [1 more Pt at 3.31 Å]", "Ge": "5 Pt (1 at 2.37 and 4 at 2.48 Å) and 4 Sr (2 at 3.30 and 2 at 3.47 Å) [1 more Sr at 3.76 Å]"}, "shortest_distances_of_other_pairs_Å": {"Ge–Ge": 3.69}, "lowest_mixture_of_other_formulas": [{"formula": "SrPt5Ge2", "space_group": "Immm", "share_of_atoms": 0.457, "formation_energy_eV_per_atom": -0.67, "structure_is_from": "Alexandria"}, {"formula": "Sr2Pt5Ge3", "space_group": "Ibam", "share_of_atoms": 0.286, "formation_energy_eV_per_atom": -0.825, "structure_is_from": "Alexandria"}, {"formula": "SrPt2", "space_group": "Fd-3m", "share_of_atoms": 0.257, "formation_energy_eV_per_atom": -0.946, "structure_is_from": "the Materials Project"}], "energy_above_that_mixture_meV_per_atom": -40}, "structure": {"cell": {"a": 6.049, "b": 10.915, "c": 5.862}, "sites": [["Sr", "4c", 0, 0.2416, 0.25], ["Pt", "4c", 0, 0.68, 0.25], ["Pt", "8e", 0.274, 0, 0], ["Ge", "4c", 0, 0.897, 0.25]], "relaxed_in": "r²SCAN", "before_relaxation": {"source": "a guess, made by putting other elements into another crystal's structure, and relaxing or resizing it with learned potentials", "space_group": "Cmcm", "cell": {"a": 5.979, "b": 11.004, "c": 5.878}, "sites": [["Sr", "4c", 0, 0.2433, 0.25], ["Pt", "4c", 0, 0.6785, 0.25], ["Pt", "8e", 0.2698, 0, 0], ["Ge", "4c", 0, 0.894, 0.25]]}}, "notes_on_the_results": {"notes": ["Learned potentials relaxed some other structures of this formula and put them higher, and DFT didn't calculate them, so one may still be lower. The nearest is in space group I4mm, and is estimated to lie about 20 meV per atom higher.", "The relaxed crystal is itself among the listed phases, one built by analogy with a form of SrPt₃P.", "No lower state came from starting with parallel spins.", "Its electrons could fill whole bands, but these overlap the next by at least 0.76 eV."]}, "run_times": {"relaxation_and_ground_state": ["The learned potential PET-MAD, first guess at the structure, which DFT may not use (10 atoms): 13 s on 4 vCPUs (AMD EPYC).", "Our DFT code, r²SCAN single point, 5 runs (10 atoms): from 13 s (60 k-points, spin-polarised) to 19 s (180 k-points, spin-polarised, light settings) on 4 vCPUs (AMD EPYC), summing to 79 s.", "Our DFT code, r²SCAN relaxation, 2 runs (10 atoms): 14 s (200 k-points, 6 steps) and 21 s (432 k-points, 8 steps) on 16 vCPUs (AMD EPYC).", "Our DFT code, r²SCAN single point with band energies (10 atoms, 240 k-points, bands at 179 k-points): 13 s on 16 vCPUs (AMD EPYC).", "Our DFT code, r²SCAN single point with density of states (10 atoms, 90 k-points, 720-point k-mesh for the density of states): 10 s on 16 vCPUs (AMD EPYC).", "Our DFT code, r²SCAN+SOC single point with density of states (10 atoms, 90 k-points, 720-point k-mesh for the density of states): 34 s on 16 vCPUs (AMD EPYC).", "Together these used 31 vCPU-minutes."]}}